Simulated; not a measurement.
{"property": "adsorption energy", "adsorbate": "C2H6", "adsorbate_name": "ethane", "adsorbate_formula": "C2H6", "surface": "Ir(111), with a quarter layer of O in fcc hollows (2×2)", "series": ["Adsorption of ethyl compounds, EtX, on Ir(111), with a quarter layer of O in fcc hollows (2×2), changing the head group X", "Adsorption of the C2 hydrocarbons on Ir(111), with a quarter layer of O in fcc hollows (2×2), changing the order of the C–C bond", "Adsorption of C2H6 on metals with adsorbed O, changing the metal, with its usual cover of O"], "definition": "The energy of the slab with one adsorbate, less those of the relaxed clean slab and the free adsorbate, so that a negative one means binding. It has no zero-point, thermal or spin–orbit term.", "method": "Plane-wave PAW DFT, with a dipole correction and Gaussian smearing of 0.2 eV, extrapolated to none. r²SCAN+rVV10 relaxed the slabs at a cutoff of 570 eV with a shifted 2×2 mesh, and their energies are single points with a shifted 3×3 mesh. rev-vdW-DF2, vdW-DF2 and RPBE each relaxed the lowest structure and its references again, with no search of its own (so a looser form may be lower in it) and with the slab scaled to its own lattice, at 510 eV (570 for vdW-DF2). The free adsorbate is in a box, at Γ with 0.01 eV of smearing. The DFT code's cutoffs are the middle of a smooth edge, and its single points have its search for lower electronic states. The slab's runs have no spin.", "slab": "The slab was cut from the bulk crystal, with 4 atomic layers. The lowest 2 are held at the bulk's places. Its cell has 64 Ir and 4 O, and one adsorbate on one side, which is 0.98 per nm².", "search": "The learned potential PET-MAD with D3 and another learned potential proposed poses from 240 starts and 48 further moves. DFT took a few steps in 10 trials, and went on to relax 4. The search was for the whole molecule, and didn't look for its reactions, whose products may lie much lower. Starts were put in contact, so a barrier may lie between the gas and a structure here.", "known_errors": "This sort of face wasn't checked against measurements. On others r²SCAN+rVV10 mostly bound small adsorbates too strongly, with mean errors of 23% for atoms, radicals and CO on bare metals, 31% for other molecules there and 41% on bare conducting compounds. Against the RPA on its own structures, on Cu, Ru, Mo and TiN, r²SCAN+rVV10 bound molecules more strongly by 0.42 eV on average (44%, in 38 cases), and atoms and radicals by 0.45 eV (12%, in 17). rev-vdW-DF2 did so by 21% and 13%. In 70 random cases, two searches that were at least as thorough as this one differed by over 0.05 eV in five (by up to 1.2 eV, or about 50%), and in a sixth only one of them found a minimum with the molecule whole. So a lower structure is missed in a few per cent or more. In 25 cases, 1.3 to 2 times the area moved the energy by 0.02 eV on average (1%), and 0.19 at most. On ten metallic faces two more held layers moved CO's and O's energies by 0.06 eV on average (2%), and by 0.13 at most. ", "adsorption_energy_eV": {"r²SCAN+rVV10": -0.47, "rev-vdW-DF2": -0.36, "vdW-DF2": -0.28, "RPBE": -0.02}, "agreement": "The 4 functionals agree on the sign. They span 0.45 eV, or 96% of r²SCAN+rVV10's value.", "in_r²SCAN+rVV10": {"geometry": {"about": "A bond here is a distance within 0.4 Å of the sum of two covalent radii, or 0.3 Å with H.", "binding": "1 of its H is bonded to 1 Ir of the surface.", "bonds_to_the_surface": {"adsorbate H (which had bonds to 1 C) to surface Ir": {"ang": [2.0], "bond_index_ICOBI": [0.07]}}, "height_of_its_lowest_C_over_the_outermost_O_ang": 1.78, "its_most_changed_bonds_free_and_adsorbed_ang": {"C–H": [[1.091, 1.132], [1.091, 1.089], [1.091, 1.093], [1.091, 1.092]], "C–C": [[1.522, 1.512]]}, "largest_move_in_the_slab_but_for_H_ang": {"Ir": 0.03}, "shortest_distance_to_its_periodic_images_ang": 7.93}, "parts_of_the_energy_eV": {"straining_the_slab": 0.01, "straining_the_adsorbate": 0.05, "joining_the_two_in_those_shapes": -0.53}, "rVV10's_term_within_the_whole_eV": -0.27, "bader_charges_e": {"net_on_the_adsorbate's_atoms": 0.08, "at_its_closest_bonds_before_and_after": {"adsorbate H (which had bonds to 1 C)": [-0.02, -0.07], "surface Ir": [-0.06, -0.03]}}, "dipole_of_the_free_adsorbate_debye": 0.0, "work_function_clean_and_covered_eV": [5.76, 5.27], "d_band_centre_of_the_clean_site_from_the_fermi_level_eV": {"Ir": -2.27}, "structure": {"about": "In Å, from the slab's nearest atom, with z along the outward normal.", "cell_ang": [[10.844, 0.0, 0.0], [-5.422, 9.391, 0.0], [0.0, 0.0, 29.0]], "adsorbate": ["C 0.14 0.13 3.03", "C 1.22 -0.77 3.61", "H -0.11 -0.23 1.98", "H 0.45 1.17 2.95", "H -0.81 0.06 3.55", "H 2.15 -0.68 3.05", "H 0.91 -1.82 3.59", "H 1.42 -0.48 4.64"], "nearest_atoms_of_the_slab": ["Ir 0.00 0.00 0.00", "O 0.00 -3.12 1.24", "O 2.71 1.57 1.24", "Ir 2.72 -0.07 0.04", "Ir -1.42 -2.32 0.04", "O -2.71 1.56 1.24", "Ir 1.42 -2.32 0.04", "Ir -2.72 -0.07 0.04", "Ir 1.30 2.39 0.04", "Ir -1.30 2.39 0.04", "Ir 4.01 -2.31 0.05"]}}, "as_the_other_functionals_relaxed_it": {"rev-vdW-DF2": {"lattice_longer_by_percent": 0.6, "binding": "Its H is near enough to the surface's Ir for a long or partial bond.", "distance_from_its_H_to_Ir_ang": 2.06}, "vdW-DF2": {"lattice_longer_by_percent": 4.0, "binding": "No atom of it is within bonding distance of the surface, and it has no ordinary hydrogen bond.", "distance_from_its_H_to_Ir_ang": 2.44}, "RPBE": {"lattice_longer_by_percent": 1.4, "binding": "No atom of it is within bonding distance of the surface, and it has no ordinary hydrogen bond.", "distance_from_its_H_to_O_ang": 3.29}}, "orbital_levels_from_the_vacuum_eV": {"about": "An empty level within 1.2 eV of the vacuum is left out.", "r²SCAN+rVV10": {"free_adsorbate": {"highest_filled": -8.42}}}, "runs_below": "They are those on the slab with its adsorbate, and any that ran out of memory. The references' had like inputs, and are left out with their warnings. The first steps were stopped after six on purpose, which the DFT code can call a failure.", "run_times": ["relaxations with a learned potential, and not DFT (76 atoms): 14 s on one shared H100.", "search for poses with the learned potential PET-MAD-S 1.6.0 and D3 (76 atoms): 817 s on 16 vCPUs (AMD EPYC).", "r²SCAN+rVV10 first steps from several poses in the DFT code, 3 runs (76 atoms): 496 to 931 s each on 8 vCPUs (AMD EPYC).", "r²SCAN+rVV10 relaxation, 4 runs (76 atoms): 239 to 1,091 s each on 8 vCPUs (Intel Xeon).", "r²SCAN+rVV10 single point (76 atoms): 1,798 s on 8 vCPUs (Intel Xeon).", "rev-vdW-DF2 relaxation (76 atoms): 2,287 s on 8 vCPUs (Intel Xeon).", "rev-vdW-DF2 single point (76 atoms): 128 s on 8 vCPUs (AMD EPYC).", "vdW-DF2 relaxation (76 atoms): 2,369 s on 8 vCPUs (Intel Xeon).", "vdW-DF2 single point (76 atoms): 73 s on 16 vCPUs (AMD EPYC).", "RPBE relaxation (76 atoms): 1,250 s on 8 vCPUs (Intel Xeon).", "RPBE single point (76 atoms): 88 s on 8 vCPUs (AMD EPYC)."]}